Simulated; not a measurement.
{"formula": "CaAl4", "space_group": "I4/mmm", "property": "surface energy and work function", "of": {"face": "(1 1 2)", "termination": "Al, with CaAl2 at 0.61 Å beneath it as cut"}, "method": {"name": "r²SCAN on a slab", "program": "dft", "known_error": "In our r²SCAN tests, work functions were 0.2 eV too low on average and up to 0.7 (37 faces of 16 crystals), and five elements' mean surface energies within 21% of measurement; compounds' are untested."}, "notes": ["The surface stress is rough: in our test on one face of a metal, it went from 0.8 to 1.9 N/m with the mesh and the thickness.", "The cut breaks 20.4 Ca–Al (3.32 to 3.54 Å) and 15.3 Al–Al (2.65 to 3.07 Å) bonds per nm², for the two new faces together.", "The slab is bare and stoichiometric. A learned potential (PET-OMat) chose its cut and starting positions, from which r²SCAN relaxed it. A reconstruction may have been missed, and no other thickness was tried."], "values": {"surface_energy_J_per_m2": 0.74, "work_function_eV": 3.98, "tensile_surface_stress_averaged_over_directions_N_per_m": 1.7, "outer_atoms_move_out_from_slab_middle_A": {"Al": -0.06}}, "structure": {"cell": {"a": 4.335, "c": 11.195}, "sites": [["Ca", "2a", 0, 0, 0], ["Al", "4d", 0, 0.5, 0.25], ["Al", "4e", 0, 0, 0.3862]], "relaxed_in": "r²SCAN", "starting_structure": "a calculated one from the Materials Project", "slab": {"atoms": 30, "thickness_A": 16.1, "surface_cell": {"a": 6.13, "b": 6.38, "gamma": 90.0}}}, "ground_state": {"method": "r²SCAN", "program": "dft", "energy_above_hull_meV_per_atom": 0, "magnetic_order": "none"}, "run_times": {"this_property": ["The learned potential PET-OMat, first guess at the structure, which DFT may not use (5 atoms): 15 s on 4 vCPUs (Intel Xeon).", "The learned potential PET-OMat, screening and relaxations of candidate slabs, 3 runs (at most 112 atoms): from 28 s (1 face) to 3.0 min (12 faces) on 16 vCPUs, summing to 4.2 min.", "r²SCAN relaxation in a fixed cell, 4 runs (cell with vacuum): from 21 s (20 atoms, 81 k-points, 4 steps) to 36 s (40 atoms, 27 k-points, 5 steps) on 16 vCPUs (AMD EPYC), summing to 1.8 min.", "r²SCAN single point, 6 runs: from 14 s (10 atoms, 1,105 k-points) to 38 s (40 atoms, 65 k-points, cell with vacuum) on 16 vCPUs (AMD EPYC), summing to 2.4 min.", "r²SCAN single point, 2 runs (5 atoms): 27 s (2,873 k-points) and 32 s (2,025 k-points) on 4 vCPUs (AMD EPYC).", "Together these used 2.3 vCPU-hours.", "These runs were for 4 cuts of its faces together."]}}